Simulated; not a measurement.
{"material": "amorphous SiO₂/largely crystalline HfO₂ with an oxide layer of Be", "family": "dipole layers between amorphous silica and largely crystalline hafnia", "design": {"dopant": "Be", "codopant": null, "share": 50}, "added_cations_1e14_per_cm2": {"Be": 7.26}, "method": "Learned potentials made this structure. NEP89 quenched the two films, and PET-MAD relaxed them, and then, with every mass set to 25 u, melted the middle of the stack at 5000 K, held it at 3200 K for 4.5 ps, cooled it to 1400 K in 9 ps and then to 100 K, and relaxed it. r²SCAN at 500 eV (PAW, Γ point, dipole correction) then relaxed it for up to 12 steps, towards 0.12 eV/Å. Atoms tagged 0 stayed where the potentials put them, and those tagged 2 moved as one body. The undoped stacks' and crystalline oxides' values were calculated beforehand in the DFT code, with the same PAW files. A threshold shift is the vacuum step of a blank, which is the same stack with a layer of HfO₂, less this stack's.", "check_against_measurements": "This method missed its check: for six elements, differences between mean shifts were 0.32 V off, where 0.25 was allowed and predicting no change gives 0.44. That supports a large change's direction, and not its size. The other quantities are unchecked. No measured shift was compared for Be.", "limits": "There is no silicon channel, gate metal or fixed charge, and the layer was put at the interface by hand. The potentials have no explicit long-range electrostatics. PET-MAD's energies favour large dipoles more than r²SCAN's do, so it probably exaggerates differences between layers. The slab's free faces can set its gap. The melt's height is fixed by an assumed volume for each oxide, which the added thickness mostly repeats.", "note": "This is one small glass. Its step scatters from glass to glass by 0.6 to 1.2 V, depending on the layer, so only the mean of many is a prediction. A state's shares are as the DFT code divides it among the atoms, and another division would give other shares.", "zero_of_the_shifts": "The blank only adds HfO₂ to HfO₂, which should shift nothing, yet its vacuum step lies 0.26 ± 0.05 V from that of the stack with no layer, for an unknown cause. So the zero of these shifts is unsure by about that much, and those from the blank were mostly more negative than the measured ones.", "threshold_shift_of_all_cells_V": {"mean": 0.151, "standard_error": 0.078, "cells": 127, "mean_from_the_stack_with_no_layer": 0.411}, "r2SCAN": {"vacuum_step_hafnia_less_silica_eV": -0.319, "slab_gap_eV": 3.874, "highest_filled_state_shares": {"O": 0.91, "Si": 0.0, "Hf": 0.01, "Be": 0.08}, "lowest_empty_state_shares": {"O": 0.62, "Si": 0.32, "Hf": 0.05, "Be": 0.01}, "threshold_shift_V": -1.24, "largest_force_left_eV_per_angstrom": 0.068, "dopants": {"Be": {"effective_coordination_number": 3.06, "oxygen_bond_angstrom": 1.569, "share_of_its_oxygens_on_Si": 0.37, "share_of_its_oxygens_on_Hf": 0.58}}, "Si_O_Si_bridges": 44, "oxygens_on_one_Si": 8, "O_O_bonds": 0}, "structure_from_the_learned_potentials": {"cell_angstrom": [10.5, 10.5, 27.0], "elements": "O O Si O O O O Si Si O O Si O O O Si O O Si Si Si O O Si O O O Si O O Si Si O O O O O Si Si O O O Si Si O O Si O O Si O O O O O O O O O Si O Si Si O O O O Si Si O O Si O Hf O Hf O Hf Hf O O Hf Hf O O O O Hf O O O O O O O Hf O Hf O Hf O Hf O O Hf O O Hf O O O Hf O Hf O O O O O Hf O O O Hf O O O O Hf Hf O Hf Hf Hf O O O Hf O O O O O Hf Be Be Be Be O O O O Be O Be Be O O Be O", "tags": "0111010001010011100100100000110011000100101011101110101000011010111101111122111211212222112221121111121221112222222211111211121212211212222112221111111111111111", "positions_angstrom": [[2.293, 9.936, 7.043], [7.864, 0.775, 9.892], [5.476, 8.848, 11.132], [9.708, 8.514, 11.401], [10.026, 10.475, 7.248], [10.039, 8.651, 14.087], [7.614, 9.796, 5.94], [3.198, 8.731, 6.449], [0.568, 2.601, 8.516], [3.15, 9.244, 14.284], [9.346, 1.275, 5.152], [3.39, 2.15, 11.774], [1.461, 1.271, 8.524], [9.196, 4.045, 5.283], [1.765, 1.834, 15.918], [4.073, 4.166, 9.827], [6.435, 8.463, 12.369], [6.15, 9.936, 8.095], [1.002, 10.329, 7.943], [6.983, 4.702, 11.06], [3.392, 6.002, 7.325], [3.493, 7.612, 7.602], [6.924, 5.325, 12.536], [0.441, 7.893, 5.649], [5.853, 1.203, 6.134], [0.282, 7.858, 7.29], [1.754, 5.787, 7.392], [6.083, 5.442, 6.591], [7.745, 5.778, 10.122], [1.67, 2.482, 11.635], [0.398, 6.431, 8.101], [9.341, 2.633, 6.072], [5.473, 4.606, 10.433], [3.803, 2.57, 10.202], [2.081, 8.043, 5.377], [0.166, 2.857, 6.974], [4.703, 9.292, 5.967], [1.465, 3.981, 10.852], [6.062, 10.117, 6.479], [10.09, 9.16, 5.067], [0.891, 6.927, 12.728], [6.029, 2.026, 8.594], [0.249, 8.405, 12.672], [9.2, 10.286, 5.843], [0.464, 9.452, 9.269], [1.337, 3.828, 9.255], [3.021, 9.587, 12.72], [9.614, 5.577, 7.505], [9.519, 1.557, 11.837], [0.622, 5.4, 13.147], [9.749, 2.499, 9.438], [6.267, 6.156, 8.034], [3.954, 8.703, 11.703], [4.55, 5.86, 6.124], [3.407, 0.655, 12.318], [10.116, 6.56, 5.137], [7.469, 5.895, 5.817], [5.995, 3.833, 6.594], [8.076, 2.392, 7.052], [6.375, 0.542, 9.29], [5.554, 10.382, 10.52], [9.087, 5.544, 5.928], [8.67, 2.029, 10.534], [3.85, 4.76, 8.295], [4.003, 3.248, 12.734], [8.423, 8.01, 9.092], [2.909, 4.814, 10.943], [9.916, 8.294, 9.811], [6.465, 2.39, 7.077], [7.69, 3.248, 10.954], [0.258, 6.849, 9.63], [7.101, 6.977, 9.242], [6.424, 4.677, 18.137], [8.453, 0.616, 17.842], [4.775, 0.638, 19.923], [8.267, 1.899, 21.502], [3.049, 4.732, 18.307], [1.258, 6.1, 17.769], [2.79, 3.415, 16.665], [6.513, 3.05, 21.931], [4.206, 5.96, 13.413], [6.365, 8.818, 16.552], [10.013, 4.485, 20.4], [9.908, 4.723, 18.378], [4.774, 5.887, 19.918], [10.02, 0.609, 21.876], [1.263, 0.643, 19.919], [4.769, 7.147, 21.499], [4.76, 2.722, 16.43], [6.849, 8.241, 14.69], [10.022, 8.3, 21.929], [8.27, 8.615, 20.116], [4.771, 8.614, 20.111], [6.506, 10.058, 18.307], [8.622, 4.224, 16.351], [4.767, 1.9, 21.502], [3.583, 5.229, 15.976], [4.587, 6.177, 17.636], [8.342, 9.615, 16.476], [6.583, 3.663, 16.478], [1.02, 10.035, 16.054], [1.264, 1.9, 21.501], [8.847, 6.704, 15.859], [1.264, 3.367, 20.109], [1.266, 7.15, 21.496], [2.897, 9.967, 18.075], [2.095, 4.862, 13.661], [6.063, 6.528, 13.829], [6.523, 0.609, 21.874], [4.766, 3.361, 20.107], [3.016, 5.858, 21.861], [10.019, 9.737, 20.403], [8.262, 5.893, 19.919], [3.015, 4.48, 20.397], [8.264, 3.366, 20.111], [1.258, 5.89, 19.916], [9.968, 2.03, 17.519], [0.968, 4.384, 16.633], [4.803, 10.171, 16.343], [10.038, 8.435, 16.074], [7.927, 0.054, 13.551], [3.017, 8.297, 21.927], [1.378, 7.42, 16.102], [4.85, 1.037, 17.76], [10.031, 7.268, 17.95], [6.517, 5.858, 21.875], [6.598, 7.202, 17.76], [6.517, 8.299, 21.933], [2.983, 8.793, 16.317], [6.522, 9.733, 20.405], [8.275, 0.642, 19.92], [1.271, 0.802, 17.763], [8.388, 6.062, 17.774], [6.515, 4.484, 20.402], [0.189, 1.08, 13.802], [10.014, 3.051, 21.929], [3.017, 0.608, 21.87], [8.268, 7.147, 21.503], [3.016, 3.049, 21.927], [2.988, 2.01, 18.149], [10.155, 10.025, 18.314], [1.269, 8.617, 20.105], [10.013, 5.859, 21.871], [3.02, 9.733, 20.402], [1.01, 0.809, 15.06], [9.173, 0.737, 13.26], [10.048, 3.645, 17.173], [7.213, 9.264, 13.507], [5.877, 7.786, 9.954], [6.315, 5.246, 15.3], [4.666, 7.603, 16.118], [2.998, 7.296, 18.0], [3.487, 4.716, 12.666], [1.456, 9.432, 12.293], [3.206, 5.6, 14.556], [9.1, 5.304, 15.261], [9.911, 5.032, 14.066], [6.914, 1.842, 17.327], [0.44, 1.722, 12.443], [0.311, 4.648, 11.695]]}, "structure_after_r2SCAN": {"cell_angstrom": [10.5, 10.5, 27.0], "elements": "O O Si O O O O Si Si O O Si O O O Si O O Si Si Si O O Si O O O Si O O Si Si O O O O O Si Si O O O Si Si O O Si O O Si O O O O O O O O O Si O Si Si O O O O Si Si O O Si O Hf O Hf O Hf Hf O O Hf Hf O O O O Hf O O O O O O O Hf O Hf O Hf O Hf O O Hf O O Hf O O O Hf O Hf O O O O O Hf O O O Hf O O O O Hf Hf O Hf Hf Hf O O O Hf O O O O O Hf Be Be Be Be O O O O Be O Be Be O O Be O", "tags": "0111010001010011100100100000110011000100101011101110101000011010111101111122111211212222112221121111121221112222222211111211121212211212222112221111111111111111", "positions_angstrom": [[2.293, 9.936, 7.043], [7.874, 0.795, 9.876], [5.458, 8.886, 11.063], [9.7, 8.559, 11.363], [10.026, 10.475, 7.248], [10.078, 8.873, 13.997], [7.614, 9.796, 5.94], [3.198, 8.731, 6.449], [0.568, 2.601, 8.516], [3.185, 9.326, 14.159], [9.346, 1.275, 5.152], [3.436, 2.234, 11.759], [1.461, 1.271, 8.524], [9.196, 4.045, 5.283], [1.869, 2.078, 15.754], [4.126, 4.207, 9.821], [6.441, 8.561, 12.291], [6.15, 9.936, 8.095], [1.002, 10.329, 7.943], [7.032, 4.756, 11.044], [3.392, 6.002, 7.325], [3.493, 7.612, 7.602], [6.98, 5.43, 12.493], [0.441, 7.893, 5.649], [5.853, 1.203, 6.134], [0.282, 7.858, 7.29], [1.754, 5.787, 7.392], [6.083, 5.442, 6.591], [7.796, 5.804, 10.074], [1.72, 2.583, 11.614], [0.398, 6.431, 8.101], [9.341, 2.633, 6.072], [5.527, 4.657, 10.404], [3.851, 2.621, 10.187], [2.081, 8.043, 5.377], [0.166, 2.857, 6.974], [4.703, 9.292, 5.967], [1.519, 4.062, 10.81], [6.062, 10.117, 6.479], [10.09, 9.16, 5.067], [0.957, 7.078, 12.682], [6.029, 2.026, 8.594], [0.276, 8.538, 12.609], [9.2, 10.286, 5.843], [0.481, 9.449, 9.253], [1.343, 3.834, 9.231], [3.029, 9.674, 12.613], [9.614, 5.577, 7.505], [9.594, 1.611, 11.742], [0.69, 5.542, 13.07], [9.714, 2.542, 9.371], [6.267, 6.156, 8.034], [3.927, 8.754, 11.593], [4.55, 5.86, 6.124], [3.46, 0.734, 12.263], [10.116, 6.56, 5.137], [7.469, 5.895, 5.817], [5.995, 3.833, 6.594], [8.076, 2.392, 7.052], [6.388, 0.556, 9.277], [5.541, 10.421, 10.485], [9.087, 5.544, 5.928], [8.673, 2.065, 10.497], [3.85, 4.76, 8.295], [4.042, 3.344, 12.71], [8.426, 8.04, 9.049], [2.962, 4.889, 10.883], [9.913, 8.308, 9.785], [6.465, 2.39, 7.077], [7.707, 3.284, 10.948], [0.251, 6.861, 9.622], [7.117, 6.997, 9.218], [6.484, 4.942, 17.993], [8.52, 0.892, 17.696], [4.847, 0.932, 19.768], [8.339, 2.194, 21.346], [3.121, 5.011, 18.148], [1.324, 6.349, 17.627], [2.868, 3.676, 16.511], [6.585, 3.345, 21.775], [4.283, 6.102, 13.276], [6.432, 9.084, 16.414], [10.085, 4.78, 20.244], [9.987, 4.99, 18.218], [4.846, 6.182, 19.762], [10.092, 0.904, 21.721], [1.335, 0.938, 19.763], [4.841, 7.442, 21.344], [4.827, 2.958, 16.279], [6.951, 8.431, 14.583], [10.094, 8.595, 21.773], [8.342, 8.91, 19.96], [4.844, 8.909, 19.955], [6.566, 10.323, 18.146], [8.678, 4.442, 16.222], [4.84, 2.194, 21.346], [3.66, 5.493, 15.834], [4.681, 6.433, 17.492], [8.402, 9.898, 16.325], [6.643, 3.893, 16.35], [1.11, 10.275, 15.941], [1.336, 2.195, 21.345], [8.97, 6.924, 15.727], [1.336, 3.662, 19.954], [1.338, 7.445, 21.34], [2.996, 10.26, 17.942], [2.166, 5.02, 13.585], [6.125, 6.728, 13.726], [6.595, 0.904, 21.718], [4.839, 3.656, 19.952], [3.088, 6.152, 21.706], [10.092, 10.032, 20.247], [8.334, 6.188, 19.763], [3.087, 4.775, 20.241], [8.336, 3.661, 19.956], [1.33, 6.185, 19.76], [10.043, 2.292, 17.347], [1.038, 4.631, 16.486], [4.861, 10.428, 16.178], [10.103, 8.694, 16.012], [7.928, 0.226, 13.355], [3.089, 8.592, 21.772], [1.431, 7.666, 15.99], [4.897, 1.287, 17.612], [10.078, 7.541, 17.834], [6.59, 6.153, 21.72], [6.688, 7.474, 17.614], [6.589, 8.594, 21.777], [3.054, 9.02, 16.222], [6.594, 10.028, 20.249], [8.347, 0.937, 19.765], [1.349, 1.082, 17.627], [8.443, 6.309, 17.628], [6.588, 4.779, 20.246], [0.21, 1.248, 13.746], [10.086, 3.346, 21.773], [3.089, 0.903, 21.714], [8.34, 7.442, 21.348], [3.088, 3.344, 21.772], [3.041, 2.303, 18.014], [10.225, 10.297, 18.152], [1.341, 8.912, 19.95], [10.085, 6.154, 21.716], [3.092, 10.028, 20.247], [1.082, 1.033, 14.967], [9.229, 0.841, 13.177], [10.115, 3.902, 17.019], [7.26, 9.415, 13.39], [5.884, 7.799, 9.919], [6.384, 5.545, 15.254], [4.75, 7.858, 15.983], [3.082, 7.565, 17.847], [3.551, 4.823, 12.62], [1.463, 9.573, 12.173], [3.271, 5.838, 14.424], [9.171, 5.512, 15.149], [9.957, 5.17, 13.952], [6.966, 2.129, 17.276], [0.482, 1.833, 12.379], [0.383, 4.78, 11.623]]}, "run_times": ["melt and quench of 2 cells with the learned potential PET-MAD, 64 runs (160 atoms): 2,552 to 5,423 s each on 4 vCPUs (AMD EPYC, Intel Xeon).", "r²SCAN relaxation, 127 runs (160 atoms): 100 to 763 s each on 16 vCPUs (AMD EPYC, Intel Xeon).", "HSE06 single point, 4 runs (160 atoms): 381 to 795 s each on 16 vCPUs (AMD EPYC, Intel Xeon)."]}